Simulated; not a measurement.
{"material": "amorphous SiO₂/largely crystalline HfO₂ with an oxide layer of 75% Lu and 25% W", "family": "dipole layers between amorphous silica and largely crystalline hafnia", "design": {"dopant": "W", "codopant": "Lu", "share": 75}, "added_cations_1e14_per_cm2": {"Lu": 5.44, "W": 1.81}, "method": "Learned potentials made this structure. NEP89 quenched the two films, and PET-MAD relaxed them, and then, with every mass set to 25 u, melted the middle of the stack at 5000 K, held it at 3200 K for 4.5 ps, cooled it to 1400 K in 9 ps and then to 100 K, and relaxed it. r²SCAN at 500 eV (PAW, Γ point, dipole correction) then relaxed it for up to 12 steps, towards 0.12 eV/Å. Atoms tagged 0 stayed where the potentials put them, and those tagged 2 moved as one body. The undoped stacks' and crystalline oxides' values were calculated beforehand in the DFT code, with the same PAW files. A threshold shift is the vacuum step of a blank, which is the same stack with a layer of HfO₂, less this stack's.", "check_against_measurements": "This method missed its check: for six elements, differences between mean shifts were 0.32 V off, where 0.25 was allowed and predicting no change gives 0.44. That supports a large change's direction, and not its size. The other quantities are unchecked. No measured shift was compared for Lu. No measured shift was compared for W.", "limits": "There is no silicon channel, gate metal or fixed charge, and the layer was put at the interface by hand. The potentials have no explicit long-range electrostatics. PET-MAD's energies favour large dipoles more than r²SCAN's do, so it probably exaggerates differences between layers. The slab's free faces can set its gap. The melt's height is fixed by an assumed volume for each oxide, which the added thickness mostly repeats.", "note": "This is one small glass. Its step scatters from glass to glass by 0.6 to 1.2 V, depending on the layer, so only the mean of many is a prediction. A state's shares are as the DFT code divides it among the atoms, and another division would give other shares.", "zero_of_the_shifts": "The blank only adds HfO₂ to HfO₂, which should shift nothing, yet its vacuum step lies 0.26 ± 0.05 V from that of the stack with no layer, for an unknown cause. So the zero of these shifts is unsure by about that much, and those from the blank were mostly more negative than the measured ones. This layer's mean shift is negative from the blank and positive from the stack with no layer, so the calculation doesn't show which way it moves a threshold.", "threshold_shift_of_all_cells_V": {"mean": -0.104, "standard_error": 0.07, "cells": 127, "mean_from_the_stack_with_no_layer": 0.164}, "r2SCAN": {"vacuum_step_hafnia_less_silica_eV": -1.179, "slab_gap_eV": 2.043, "highest_filled_state_shares": {"Si": 0.05, "O": 0.91, "Hf": 0.0, "W": 0.0, "Lu": 0.04}, "lowest_empty_state_shares": {"Si": 0.6, "O": 0.4, "Hf": 0.0, "W": 0.0, "Lu": 0.0}, "threshold_shift_V": -0.913, "largest_force_left_eV_per_angstrom": 0.07, "dopants": {"Lu": {"effective_coordination_number": 5.16, "oxygen_bond_angstrom": 2.186, "share_of_its_oxygens_on_Si": 0.44, "share_of_its_oxygens_on_Hf": 0.52}, "W": {"effective_coordination_number": 4.72, "oxygen_bond_angstrom": 1.849, "share_of_its_oxygens_on_Si": 0.11, "share_of_its_oxygens_on_Hf": 0.44}}, "Si_O_Si_bridges": 41, "oxygens_on_one_Si": 13, "O_O_bonds": 0}, "structure_from_the_learned_potentials": {"cell_angstrom": [10.5, 10.5, 30.0], "elements": "Si O Si Si Si O O O O Si O O Si O O O O O Si O O Si O O Si Si O Si O Si O O O O Si O O Si O Si O O O Si Si O Si Si Si O Si O O O Si O O O O O O O O Si O O O O O Si O O O Hf Hf Hf Hf Hf Hf O Hf O Hf O O O O O Hf Hf O O O O Hf O O O Hf O O O O O Hf O O O O Hf Hf Hf Hf O O O O O O O O Hf O Hf O O O Hf O O O O Hf O O O O Hf O Hf O O Hf O O O O O O O W O O O O Lu Lu O O Lu Lu O Lu O Lu O W", "tags": "11110110001110111110001100100110001001000111100100111100011001000011011112122121111121212221122221111212121121221211221111211221112211222222122211111111111111111111111", "positions_angstrom": [[2.018, 7.967, 15.262], [9.976, 7.566, 10.109], [10.376, 4.956, 12.895], [2.644, 7.943, 9.609], [8.864, 7.868, 6.615], [1.006, 4.725, 14.069], [9.936, 8.516, 12.596], [5.533, 2.681, 6.953], [7.373, 4.471, 6.313], [2.384, 2.802, 9.168], [7.176, 4.104, 14.883], [10.07, 3.64, 12.044], [5.042, 4.231, 12.0], [10.433, 10.126, 8.843], [3.388, 9.371, 9.562], [8.672, 1.231, 9.986], [7.738, 8.784, 10.617], [3.242, 1.617, 9.896], [8.418, 7.696, 9.733], [9.747, 3.645, 5.664], [7.304, 3.575, 8.757], [9.928, 2.061, 6.044], [6.376, 5.001, 12.588], [3.109, 6.797, 14.992], [4.35, 5.27, 9.073], [6.373, 3.944, 7.463], [1.872, 7.935, 11.054], [0.784, 9.171, 7.831], [3.167, 4.187, 8.953], [7.349, 5.309, 13.809], [8.985, 5.52, 13.586], [6.188, 0.344, 5.934], [8.029, 0.079, 7.779], [1.421, 7.861, 8.517], [0.312, 7.661, 11.507], [2.064, 2.247, 7.705], [4.922, 0.519, 8.286], [5.452, 1.021, 12.281], [10.311, 8.581, 6.694], [8.949, 4.845, 6.445], [3.718, 6.763, 9.152], [7.04, 6.767, 14.458], [0.484, 7.392, 15.194], [8.318, 4.761, 9.118], [4.154, 0.294, 9.674], [1.906, 10.106, 7.148], [2.13, 1.106, 6.572], [0.693, 2.432, 11.702], [5.07, 1.144, 6.786], [5.334, 5.141, 7.804], [3.497, 10.271, 14.421], [4.635, 9.291, 15.059], [5.2, 0.254, 10.871], [7.966, 5.99, 10.008], [7.746, 10.481, 6.174], [3.649, 1.097, 5.988], [9.071, 6.394, 5.94], [5.041, 4.865, 10.492], [5.281, 2.65, 12.039], [9.815, 1.931, 7.673], [0.899, 1.515, 5.573], [2.22, 9.226, 14.199], [9.45, 4.824, 8.002], [9.256, 0.728, 8.612], [8.181, 7.773, 8.1], [7.981, 8.925, 5.734], [3.711, 4.621, 12.885], [6.929, 0.647, 12.732], [8.751, 1.072, 5.456], [2.476, 3.913, 13.752], [0.446, 6.125, 12.002], [1.132, 2.957, 10.181], [10.453, 6.139, 18.707], [7.109, 9.116, 24.114], [5.203, 7.411, 19.196], [8.859, 6.531, 23.016], [5.356, 1.28, 23.013], [1.876, 7.191, 18.813], [5.357, 6.529, 23.017], [1.892, 0.648, 20.835], [7.121, 4.852, 20.392], [8.666, 9.052, 20.472], [8.976, 2.407, 19.122], [3.751, 6.012, 18.874], [1.856, 10.41, 24.484], [8.872, 1.096, 20.899], [0.112, 5.123, 22.536], [1.773, 6.288, 20.691], [0.108, 9.118, 24.115], [1.857, 6.53, 23.02], [0.104, 10.372, 22.531], [0.382, 8.566, 19.269], [0.018, 0.957, 18.956], [3.606, 10.367, 22.529], [0.108, 3.866, 24.117], [7.109, 2.393, 22.725], [1.855, 2.716, 24.541], [2.24, 8.506, 16.844], [8.971, 7.538, 19.067], [8.892, 3.734, 20.706], [8.909, 6.316, 20.79], [8.859, 7.967, 24.542], [5.642, 9.105, 20.143], [5.357, 10.408, 24.486], [7.114, 10.441, 20.429], [0.109, 7.648, 22.725], [3.407, 3.506, 18.477], [7.061, 6.474, 18.897], [8.856, 10.409, 24.49], [3.837, 9.842, 17.127], [8.859, 1.28, 23.015], [3.608, 9.116, 24.114], [10.454, 10.182, 20.422], [1.857, 7.97, 24.544], [4.993, 8.033, 17.318], [5.307, 5.421, 16.517], [7.11, 10.366, 22.53], [3.607, 7.642, 22.728], [5.359, 0.982, 20.921], [5.351, 6.274, 20.92], [2.985, 3.68, 15.261], [3.798, 10.277, 20.429], [0.107, 2.4, 22.722], [3.717, 4.633, 20.407], [3.123, 0.613, 15.766], [7.109, 7.643, 22.726], [8.855, 5.158, 24.487], [3.524, 4.677, 16.917], [5.809, 10.413, 17.195], [7.452, 1.025, 18.768], [5.358, 2.716, 24.539], [3.604, 5.115, 22.534], [0.16, 4.834, 20.389], [1.913, 3.647, 20.688], [7.105, 5.117, 22.531], [3.607, 2.393, 22.726], [5.356, 5.157, 24.489], [3.606, 3.864, 24.117], [8.859, 2.717, 24.543], [1.855, 1.282, 23.011], [5.464, 3.772, 20.477], [5.358, 7.967, 24.54], [7.108, 3.864, 24.115], [1.857, 5.159, 24.496], [9.17, 2.007, 14.056], [1.936, 2.741, 12.765], [6.834, 1.571, 15.661], [8.114, 9.662, 15.452], [8.062, 9.13, 17.989], [3.297, 8.535, 19.462], [8.321, 2.56, 15.422], [0.153, 3.53, 18.763], [0.112, 0.988, 11.859], [4.147, 0.596, 13.208], [9.184, 3.996, 16.303], [5.09, 7.288, 15.348], [7.355, 5.234, 17.013], [1.936, 5.813, 17.243], [3.411, 0.604, 18.651], [1.843, 2.162, 19.111], [8.669, 0.036, 11.689], [7.568, 3.863, 18.571], [9.014, 7.951, 14.593], [8.965, 1.481, 16.882], [0.05, 5.588, 16.444], [8.815, 6.814, 16.744], [7.55, 0.04, 16.963]]}, "structure_after_r2SCAN": {"cell_angstrom": [10.5, 10.5, 30.0], "elements": "Si O Si Si Si O O O O Si O O Si O O O O O Si O O Si O O Si Si O Si O Si O O O O Si O O Si O Si O O O Si Si O Si Si Si O Si O O O Si O O O O O O O O Si O O O O O Si O O O Hf Hf Hf Hf Hf Hf O Hf O Hf O O O O O Hf Hf O O O O Hf O O O Hf O O O O O Hf O O O O Hf Hf Hf Hf O O O O O O O O Hf O Hf O O O Hf O O O O Hf O O O O Hf O Hf O O Hf O O O O O O O W O O O O Lu Lu O O Lu Lu O Lu O Lu O W", "tags": "11110110001110111110001100100110001001000111100100111100011001000011011112122121111121212221122221111212121121221211221111211221112211222222122211111111111111111111111", "positions_angstrom": [[2.398, 7.744, 15.083], [10.023, 7.435, 10.053], [10.624, 4.738, 12.758], [2.661, 7.938, 9.584], [8.864, 7.868, 6.615], [1.292, 4.589, 13.915], [10.113, 8.19, 12.588], [5.533, 2.681, 6.953], [7.373, 4.471, 6.313], [2.384, 2.802, 9.168], [7.597, 3.716, 14.62], [10.207, 3.33, 12.145], [5.232, 4.144, 11.898], [10.433, 10.126, 8.843], [3.355, 9.386, 9.545], [8.716, 1.218, 10.014], [7.86, 8.749, 10.652], [3.265, 1.626, 9.898], [8.464, 7.652, 9.722], [9.747, 3.645, 5.664], [7.304, 3.575, 8.757], [9.928, 2.061, 6.044], [6.572, 4.891, 12.515], [3.473, 6.625, 14.653], [4.35, 5.27, 9.073], [6.373, 3.944, 7.463], [1.942, 7.825, 11.035], [0.784, 9.171, 7.831], [3.167, 4.187, 8.953], [7.659, 5.028, 13.681], [9.262, 5.363, 13.416], [6.188, 0.344, 5.934], [8.029, 0.079, 7.779], [1.421, 7.861, 8.517], [0.414, 7.413, 11.415], [2.064, 2.247, 7.705], [4.922, 0.519, 8.286], [5.591, 0.954, 12.22], [10.311, 8.581, 6.694], [8.949, 4.845, 6.445], [3.718, 6.763, 9.152], [7.415, 6.423, 14.485], [0.89, 7.129, 15.075], [8.328, 4.743, 9.122], [4.155, 0.287, 9.674], [1.906, 10.106, 7.148], [2.13, 1.106, 6.572], [0.86, 2.224, 11.641], [5.07, 1.144, 6.786], [5.334, 5.141, 7.804], [3.799, 10.119, 14.408], [4.964, 9.088, 14.94], [5.207, 0.16, 10.859], [7.951, 5.978, 9.993], [7.746, 10.481, 6.174], [3.649, 1.097, 5.988], [9.071, 6.394, 5.94], [5.138, 4.852, 10.435], [5.476, 2.568, 11.886], [9.815, 1.931, 7.673], [0.899, 1.515, 5.573], [2.526, 9.093, 14.136], [9.45, 4.824, 8.002], [9.256, 0.728, 8.612], [8.181, 7.773, 8.1], [7.981, 8.925, 5.734], [3.9, 4.473, 12.775], [7.057, 0.574, 12.668], [8.751, 1.072, 5.456], [2.716, 3.709, 13.621], [0.605, 5.814, 11.702], [1.133, 2.937, 10.161], [11.049, 5.78, 18.507], [7.73, 8.702, 23.908], [5.781, 7.036, 18.983], [9.48, 6.118, 22.809], [5.978, 0.866, 22.806], [2.455, 6.828, 18.592], [5.978, 6.116, 22.81], [2.485, 0.268, 20.651], [7.72, 4.474, 20.169], [9.302, 8.646, 20.33], [9.568, 2.049, 18.905], [4.325, 5.633, 18.671], [2.477, 9.997, 24.278], [9.482, 0.698, 20.686], [0.733, 4.71, 22.33], [2.38, 5.915, 20.491], [0.73, 8.705, 23.909], [2.478, 6.116, 22.814], [0.726, 9.959, 22.325], [0.962, 8.192, 19.073], [0.598, 0.577, 18.732], [4.227, 9.954, 22.322], [0.729, 3.453, 23.911], [7.73, 1.98, 22.519], [2.477, 2.303, 24.334], [2.698, 8.156, 16.691], [9.552, 7.172, 18.89], [9.498, 3.348, 20.488], [9.504, 5.924, 20.576], [9.48, 7.554, 24.336], [6.226, 8.7, 19.975], [5.978, 9.995, 24.279], [7.743, 10.009, 20.217], [0.73, 7.235, 22.519], [4.006, 3.121, 18.307], [7.616, 6.109, 18.692], [9.477, 9.996, 24.283], [4.287, 9.483, 17.04], [9.48, 0.867, 22.808], [4.229, 8.703, 23.907], [11.067, 9.812, 20.216], [2.479, 7.556, 24.337], [5.476, 7.671, 17.118], [5.752, 5.079, 16.256], [7.731, 9.953, 22.323], [4.228, 7.229, 22.521], [5.997, 0.573, 20.731], [5.934, 5.884, 20.706], [3.238, 3.407, 15.112], [4.43, 9.896, 20.257], [0.728, 1.987, 22.516], [4.323, 4.256, 20.206], [3.47, 0.351, 15.823], [7.73, 7.229, 22.52], [9.476, 4.745, 24.28], [4.04, 4.272, 16.747], [6.262, 10.056, 17.096], [7.96, 0.751, 18.627], [5.979, 2.303, 24.333], [4.225, 4.702, 22.327], [0.765, 4.46, 20.176], [2.5, 3.276, 20.488], [7.726, 4.703, 22.325], [4.228, 1.98, 22.519], [5.977, 4.744, 24.283], [4.228, 3.451, 23.91], [9.48, 2.304, 24.336], [2.476, 0.868, 22.805], [6.073, 3.39, 20.265], [5.979, 7.554, 24.334], [7.729, 3.451, 23.908], [2.479, 4.746, 24.29], [9.453, 1.395, 13.881], [2.144, 2.546, 12.646], [7.232, 1.356, 15.703], [8.487, 9.358, 15.372], [8.509, 8.837, 17.948], [3.878, 8.21, 19.198], [8.757, 2.183, 15.236], [0.745, 3.179, 18.521], [0.386, 0.738, 11.666], [4.362, 0.579, 13.255], [9.682, 3.667, 15.952], [5.439, 7.03, 15.135], [7.834, 4.921, 16.775], [2.515, 5.482, 17.008], [4.021, 0.289, 18.543], [2.432, 1.778, 18.921], [8.84, -0.033, 11.696], [8.19, 3.546, 18.33], [9.375, 7.615, 14.566], [9.471, 1.151, 16.685], [0.587, 5.239, 16.253], [9.336, 6.468, 16.619], [7.99, -0.254, 16.883]]}, "run_times": ["melt and quench of 2 cells with the learned potential PET-MAD, 64 runs (167 atoms): 3,317 to 6,830 s each on 4 vCPUs (AMD EPYC).", "r²SCAN relaxation, 128 runs (167 atoms): 148 to 882 s each on 16 vCPUs (AMD EPYC, Intel Xeon).", "HSE06 single point, 4 runs (167 atoms): 535 to 853 s each on 16 vCPUs (AMD EPYC, Intel Xeon)."]}